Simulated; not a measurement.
{"formula": "Rb3CaCr2Br9", "space_group": "P-3m1", "property": "band gap", "method": {"name": "HSE06, without phonons or spin–orbit coupling", "program": "dft", "known_error": "In our tests on 44 magnetic insulators of 3d metals, HSE06 missed the measured gap, mostly an edge of absorption, by 0.7 eV on average, and was usually too wide."}, "notes": ["The least direct gap is taken within one spin.", "HSE06's band edges were sought on its k-mesh, at points where the ground state's bands lie at or near their edges, and where its own levels pointed to a narrower gap. So a place that symmetry doesn't fix is usually taken from those bands, and is only rough.", "HSE06 can hold up moments and open a false gap in a compound that is really a metal, as many with one d electron or a mixed valence are.", "Coordinates of k are in the reciprocal axes of the conventional cell.", "The remaining notes are on the crystal's structure and ground state.", "r²SCAN+U+rVV10 can choose the wrong magnetic order, or give one to a crystal that really has none."], "caution": "Some of these results are doubtful; see the notes after them.", "values": {"band_gap_eV": 1.57, "gap_type": "indirect, but nearly direct", "valence_top_at": "M", "conduction_bottom_at": "near k = (0.34, 0.26, 0.06)", "least_direct_gap_eV": 1.58, "least_direct_gap_at": "near k = (0.4, 0.14, 0.06)", "sizes_of_the_largest_moments_within_atomic_spheres_μB": {"Cr": 3.61}}, "structure": {"cell": {"a": 7.587, "c": 9.318}, "sites": [["Rb", "1a", 0, 0, 0], ["Rb", "2d", "1/3", "2/3", 0.3296], ["Ca", "1b", 0, 0, 0.5], ["Cr", "2d", "1/3", "2/3", 0.8433], ["Br", "3e", 0.5, 0, 0], ["Br", "6i", 0.1722, 0.8278, 0.6774]], "relaxed_in": "r²SCAN+U+rVV10 (U = 1 eV on Cr)", "starting_structure": "a calculated one from the Alexandria database"}, "ground_state": {"method": "r²SCAN+U+rVV10", "program": "dft", "energy_above_hull_meV_per_atom": 41, "band_gap_eV": 0.0, "magnetic_order": "ferromagnetic", "kind_of_order_is_decided_in_this_method": false}, "notes_on_the_results": {"notes": ["At their nearest, the two edges' k-points lie 0.22 Å⁻¹ apart.", "Both edges belong to the majority spin.", "HSE06's state is the lower of two that were found with the d or f orbitals filled differently, by 26 meV per atom.", "The structure was relaxed as a metal's, since r²SCAN+U+rVV10 leaves it no gap.", "The remaining notes are on the crystal's structure and ground state.", "The magnetic order is undecided, since the lowest states are too close to rank with confidence.", "The Cr ions lie on a symmetry axis and, by a rough count from the net moment, may have their d level partly filled, and no run started from a Jahn–Teller distortion that alternates from ion to ion. So r²SCAN+U+rVV10 could have missed a gap that needs such a distortion, or an order of the orbitals or charges.", "The crystal comes out as a metal with its U, which suits insulators: a U favours moments, and an order of charges or orbitals that would open a gap can be missed."]}, "run_times": {"this_property": ["HSE06 single point with band energies (15 atoms, 36 k-points, bands at 5 k-points, spin-polarised): 2.0 min on 16 vCPUs (Intel Xeon).", "HSE06 single point with band energies, 4 runs (15 atoms, 36 k-points, spin-polarised): from 95 s (bands at 5 k-points) to 3.5 min (bands at 19 k-points) on 32 vCPUs (Intel Xeon), summing to 10 min.", "PBEsol+U single point, 6 runs (15 atoms, 9 k-points, spin-polarised): 15 to 28 s each on 4 vCPUs (Intel Xeon), summing to 2.2 min.", "PBEsol+U search for the lowest filling of the orbitals (15 atoms, 9 k-points, spin-polarised, light settings): 2.9 min on 4 vCPUs (Intel Xeon).", "Together these used 6.4 vCPU-hours."]}}